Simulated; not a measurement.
{"formula": "C16H16N2O10Zn", "space_group": "P1", "property": "band gap under pressure", "method": {"name": "r²SCAN+rVV10, from cells of slightly less and more volume with the shape and atoms relaxed, at 0 K", "program": "dft", "known_error": "In our tests of r²SCAN on nine mostly stiff crystals without moments, the gap's dE/d ln V was on average 1.0 eV from the measured one and its dE/dP 7 meV per GPa, though a soft crystal's error per GPa can be many times that."}, "notes": ["Its molecules, chains or layers are only weakly bound to one another, so the modulus, and any slope per GPa, is rough.", "The remaining notes are on the crystal's structure and ground state.", "The gap in r²SCAN+rVV10 is typically 20 to 30% too narrow, by our tests."], "caution": "Some of these results are doubtful; see the notes after them.", "values": {"gap_slope_with_pressure_meV_per_GPa": 19.5, "gap_slope_with_log_volume_eV": -0.41, "least_direct_gap_slope_with_log_volume_eV": -0.49, "hydrostatic_bulk_modulus_GPa": 21.1}, "structure": {"cell": {"a": 6.741, "b": 7.72, "c": 8.328, "alpha": 104.23, "beta": 93.31, "gamma": 101.32}, "sites": [["N", "1a", -0.0074, -0.0026, -0.0053], ["N", "1a", 0.3099, 0.2942, 0.6611], ["H", "1a", 0.1369, 0.3373, 0.4666], ["H", "1a", 0.2247, 0.216, 0.1193], ["H", "1a", 0.3117, 0.9014, 0.7619], ["H", "1a", 0.2865, 0.5647, 0.7504], ["H", "1a", 0.4383, 1.0113, 0.1988], ["H", "1a", 0.4726, 0.2395, 0.8538], ["H", "1a", 0.5165, 0.5106, 0.8227], ["H", "1a", 0.6167, 0.9165, 0.5047], ["H", "1a", 0.6778, 0.0407, 0.3855], ["H", "1a", 0.7496, 0.0439, 0.8569], ["H", "1a", 0.7708, 0.7724, 0.869], ["H", "1a", 0.7503, 0.2465, 0.6227], ["H", "1a", 0.8795, 0.4412, 0.6358], ["H", "1a", 0.9679, 0.2241, 0.9039], ["H", "1a", 0.9605, 0.5505, 0.9451], ["H", "1a", 0.976, 0.0059, 0.357], ["Zn", "1a", 0.6516, 0.5299, 0.2674], ["C", "1a", 0.0234, 0.7298, 0.4905], ["C", "1a", 0.0247, 0.6961, -0.0135], ["C", "1a", 0.0838, 0.052, 0.4673], ["C", "1a", 0.1305, 0.929, 0.5522], ["C", "1a", 0.173, 0.2349, 0.5245], ["C", "1a", 0.1762, 0.068, 0.0852], ["C", "1a", 0.2161, 0.7645, 0.0766], ["C", "1a", 0.2698, 0.9945, 0.6945], ["C", "1a", 0.2918, 0.9532, 0.1259], ["C", "1a", 0.3362, 0.6326, 0.1186], ["C", "1a", 0.3598, 0.1783, 0.7462], ["C", "1a", 0.4053, 0.4893, 0.7158], ["C", "1a", 0.5116, 0.5645, 0.5817], ["C", "1a", 0.7878, 0.2244, 0.1073], ["C", "1a", 0.8726, 0.1227, 0.9536], ["C", "1a", 0.9161, 0.8155, 0.9454], ["O", "1a", 0.047, 0.6253, 0.578], ["O", "1a", 0.2516, 0.4687, 0.0867], ["O", "1a", 0.5055, 0.4528, 0.4405], ["O", "1a", 0.5201, 0.7029, 0.183], ["O", "1a", 0.5927, 0.7302, 0.6241], ["O", "1a", 0.616, 0.0363, 0.4866], ["O", "1a", 0.6866, 0.338, 0.0755], ["O", "1a", 0.8201, 0.1941, 0.2439], ["O", "1a", 0.8188, 0.3617, 0.7025], ["O", "1a", 0.916, 0.6907, 0.3506]], "relaxed_in": "r²SCAN+rVV10", "starting_structure": "a measured one from the Crystallography Open Database"}, "ground_state": {"method": "r²SCAN+rVV10", "program": "dft", "energy_above_hull_meV_per_atom": 187, "band_gap_eV": 2.89, "magnetic_order": "none"}, "notes_on_the_results": {"notes": ["With 2% less and more volume (steps of 0.02 in ln V), and the shape and atoms relaxed, the pressure changes by +0.46 and −0.39 GPa, which is a bulk modulus of 21.1 GPa. Each 1% of volume changes a by 0.68%, b by 0.01% and c by 0.34%, and the angles too.", "The r²SCAN+rVV10 gap changes by +9 meV when squeezed and by −8 meV when stretched, so dE/d ln V is −0.41 eV and dE/dP is 19.5 meV per GPa.", "The least direct gap changes by +10 meV when squeezed and by −10 meV when stretched, so its dE/d ln V is −0.49 eV and its dE/dP is 23.1 meV per GPa.", "A slope of under 1 eV in the volume is within the method's error, so even its sign is unsure."]}, "run_times": {"this_property": ["r²SCAN+rVV10 relaxation in a fixed cell, 9 runs (45 atoms, 96 k-points): from 33 s (1 step) to 2.5 min (9 steps) on 16 vCPUs (AMD EPYC), summing to 16 min.", "r²SCAN+rVV10 single point with band energies, 3 runs (45 atoms): from 24 s (30 k-points, bands at 55 k-points) to 28 s (36 k-points, bands at 79 k-points) on 16 vCPUs (AMD EPYC), summing to 78 s.", "Together these used 4.6 vCPU-hours."]}}